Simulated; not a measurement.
{"formula": "Ca2Ir2Ga3", "space_group": "C2/m", "property": "Mössbauer parameters", "of": {"nucleus": "193Ir"}, "method": {"name": "r²SCAN", "program": "dft", "known_error": "These runs use's own PAW data, which differ from the ground state's."}, "notes": ["Spin–orbit coupling is left out, which can move the gradients at and beside Ir. In our tests it moved some heavy elements' by next to nothing, and Bi's in Bi₂Se₃ by over half."], "structure": {"cell": {"a": 10.509, "b": 4.005, "c": 7.249, "beta": 116.36}, "sites": [["Ca", "4i", 0.3549, 0, 0.2308], ["Ir", "4i", 0.3747, 0, 0.7936], ["Ga", "2a", 0, 0, 0], ["Ga", "4i", 0.1489, 0, 0.4465]], "relaxed_in": "r²SCAN", "starting_structure": "a calculated one from the Alexandria database"}, "values": {"sites": {"Ir": {"isomer_shift_mm_per_s": 0.46, "quadrupole_splitting_mm_per_s": -4.44, "Vzz_1e21_V_per_m2": -27.6, "asymmetry": 0.53, "Vzz_axis": "towards a neighbouring Ga"}}}, "ground_state": {"method": "r²SCAN", "program": "dft", "energy_above_hull_meV_per_atom": 12, "magnetic_order": "none"}, "notes_on_the_results": {"notes": ["The parameters are for atoms at rest. Velocities are for the γ ray of 73 keV. The splitting has the sign of eQVzz, for the ground level's tabulated quadrupole moment Q of +751 mb (Stone, IAEA, INDC(NDS)-0833, 2021).", "By Löwdin's projections in the DFT code, Ir's d orbitals hold 8.20 electrons, and dxy + dx²−y² − (dxz + dyz)/2 − dz² is +0.12, with z along the axis of Vzz. These counts move charge from anions to cations, so they compare only between sites with like neighbours, and to about 0.03 electron. A positive imbalance makes Vzz more positive, but uneven p orbitals, which aren't counted, often outweigh it.", "The isomer shift is against Ir metal, from the density at the nucleus by a straight line that is fitted to the measured shifts of 7 sites. So few sites make the known error itself unsure, and five of them are complex ions, which we calculated in salts of our own choice."]}, "run_times": {"this_property": ["r²SCAN single point with electric field gradients (7 atoms, 2,916 k-points): 31 s on 16 vCPUs (Intel Xeon).", "r²SCAN single point with electric field gradients on a coarser k-mesh as a check (7 atoms, 1,470 k-points): 54 s on 4 vCPUs (Intel Xeon).", "r²SCAN single point (7 atoms, 672 k-points): 12 s on 16 vCPUs (AMD EPYC).", "Together these used 15 vCPU-minutes."]}}